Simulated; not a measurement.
{"formula": "Co5FeO12", "space_group": "C2/m", "property": "orbital make-up of the electronic states", "method": {"name": "r²SCAN+U+rVV10 (U = 2.3 eV on Co and 2.5 eV on Fe), with Löwdin's projections of the states", "program": "our DFT code", "known_error": "In our tests on eleven compounds of Cr to Ni, VASP's U, which acts on other orbitals than our DFT code's, gave the d states 1 to 9 points more of the valence edge, in one made the lowest empty state another band's, and moved the d states' centre up by up to 0.4 eV and the anion's p down by up to 0.6 in the five where those were compared, while another choice of orbitals often changes a share by 10 to 60% of itself."}, "notes": ["Our DFT code projects the states on free atoms' orbitals, made orthogonal by Löwdin's method, and our own script averages over energy, so counts and shares are approximate.", "A shell's centre is the mean energy of the middle 80% of its filled states, over all its element's atoms, and its marks are the means around their 10% and 90% points. Its count includes its share of the bonds, so a formally empty shell has one too.", "What a shell has below the lowest energy that is counted, as in the 2s bands of N, O and F, is left out, so its count can be short.", "Energies are from the valence-band top, and states are counted down to −12 eV. A shell may have gaps between its marks, so its centre is a mean and needn't be a level. Weight in a distant band can pull a mark far out, and the centre too.", "The U lowers the filled states of the shell that it acts on and raises the empty ones, so these figures depend on its size.", "The shares of the highest filled and the lowest empty state are means over any states that are degenerate with them. Those within 0.3 eV can differ, since a flatter band nearby can outweigh that state.", "The rest of the states lies in shells that aren't named, such as most elements' outer s, or in no orbital, as between the atoms. Most metals' empty p shells aren't projected on, so their neighbours' counts and shares take in part of that weight.", "The remaining notes are on the crystal's structure and ground state.", "In our tests on oxides, the gap in r²SCAN with a U missed measured ones by 0.5 eV on average, and was about as often too wide as too narrow.", "r²SCAN+U+rVV10 can choose the wrong magnetic order, or give one to a crystal that really has none."], "caution": "The crystal's structure or ground state is in some doubt; see the notes after the results.", "structure": {"cell": {"a": 4.864, "b": 8.424, "c": 8.847, "beta": 100.55}, "sites": [["Co", "2a", 0, 0, 0], ["Co", "4g", 0, 0.3333, 0], ["Co", "4h", 0, 0.1667, 0.5], ["Fe", "2d", 0, 0.5, 0.5], ["O", "4i", 0.1328, 0, 0.3918], ["O", "4i", 0.2979, 0, 0.8933], ["O", "8j", 0.2023, 0.1668, 0.1067], ["O", "8j", 0.1295, 0.3344, 0.3918]], "relaxed_in": "r²SCAN+U+rVV10 (U = 2.3 eV on Co and 2.5 eV on Fe)", "starting_structure": "a calculated one from the Materials Project"}, "values": {"filled_shells": {"Co 3d": {"electrons_per_atom": 6.9, "centre_eV": -3.27, "lower_mark_eV": -5.9, "upper_mark_eV": -0.7}, "Fe 3d": {"electrons_per_atom": 5.6, "centre_eV": -5.7, "lower_mark_eV": -7.4, "upper_mark_eV": -2.4}, "O 2p": {"electrons_per_atom": 4.8, "centre_eV": -3.11, "lower_mark_eV": -5.9, "upper_mark_eV": -0.7}}, "shares_within_0.3_eV_of_the_valence_band_top_percent": {"O 2p": 70, "Co 3d": 27, "Fe 3d": 1, "the rest": 1}, "shares_within_0.3_eV_of_the_conduction_band_bottom_percent": {"O 2p": 43, "Co 3d": 38, "Fe 3d": 16, "the rest": 3}, "shares_of_the_highest_filled_state_percent": {"O 2p": 70, "Co 3d": 29, "the rest": 1}, "shares_of_the_lowest_empty_state_percent": {"O 2p": 40, "Co 3d": 39, "Fe 3d": 17, "the rest": 4}, "other_spins_edge_below_the_valence_band_top_eV": 0.11, "other_spins_edge_above_the_conduction_band_bottom_eV": 0.34, "top_and_bottom_have_opposite_spins": false}, "ground_state": {"method": "r²SCAN+U+rVV10", "program": "our DFT code", "energy_above_hull_meV_per_atom": 214, "magnetic_order": "ferrimagnetic", "kind_of_order_is_decided_in_this_method": false}, "notes_on_the_results": {"notes": ["The remaining notes are on the crystal's structure and ground state.", "The magnetic order is undecided, since the lowest states are too close to rank with confidence.", "The electrons with a U may settle in several states, and this is the lowest that a search found in this cell."]}, "run_times": {"this_property": ["Our DFT code, r²SCAN+U+rVV10 single point with density of states (18 atoms, 108 k-points, 1,183-point k-mesh for the density of states, spin-polarised): 2.8 min on 16 vCPUs (AMD EPYC)."]}}